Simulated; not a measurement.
{"formula": "Te2Se", "space_group": "R3m", "property": "relaxed structure and formation energy", "method": {"name": "r²SCAN+rVV10", "program": "dft", "known_error": "On layered crystals in our tests, it missed measured formation enthalpies by 0.08 eV per atom and volumes by 1.9% on average. Its competing phases and elements may have used any of our builds. Put on one zero, their energies agreed within 0.13 meV per atom in nine of ten, but about one magnetic run in fifty ended in another state."}, "notes": ["A learned potential took the relaxation's first steps, and DFT finished it. No distortion of lower symmetry was looked for, except any that an order of spins or orbitals brings, so the crystal may be unstable against one.", "The values with spin–orbit coupling rest on a further run, with no atom moved. All the others leave it out.", "The hull is built from a list of measured and predicted phases of these elements, in the same method. Most of those were relaxed by a learned potential and then loosely by DFT, which in a few left the potential's cell as it was.", "A label such as Te1 counts that element's sites, in the structure's order.", "The formation energy is relative to trigonal Te and trigonal Se.", "Without spin–orbit coupling, a narrow gap in r²SCAN+rVV10 of a compound of Sb, Te, Hg or Tl can be too wide as well as too narrow.", "With spin–orbit coupling a gap in r²SCAN+rVV10 is usually too narrow, so it needn't be nearer the real one than the gap without."], "caution": "Some of these results are doubtful; see the notes after them.", "structure": {"cell": {"a": 4.064, "c": 19.471}, "sites": [["Te", "3a", 0, 0, 0], ["Te", "3a", 0, 0, 0.237], ["Se", "3a", 0, 0, 0.4878]], "relaxed_in": "r²SCAN+rVV10", "before_relaxation": {"source": "a calculated one from the Open Quantum Materials Database", "space_group": "R3m", "cell": {"a": 4.11, "c": 19.727}, "sites": [["Te", "3a", 0, 0, 0], ["Te", "3a", 0, 0, 0.2379], ["Se", "3a", 0, 0, 0.4899]]}}, "values": {"formation_energy_eV_per_atom": 0.042, "energy_above_hull_meV_per_atom": 61, "cohesive_energy_eV_per_atom": 2.53, "band_gap_eV": 0.6, "gap_is_direct": false, "least_direct_gap_eV": 0.83, "density_g_per_cm3": 5.98, "volume_Å3_per_atom": 30.95, "magnetic_order": "none", "formation_energy_with_spin_orbit_eV_per_atom": 0.052, "band_gap_with_spin_orbit_eV": 0.32, "least_direct_gap_with_spin_orbit_eV": 0.48, "dimensions_of_bonding": 2, "is_polar": true, "nearest_neighbours_Å": {"Te–Se": 2.84, "Te–Te": 3.0}, "neighbours": {"Te1": "3 Te at 3.00 Å", "Te2": "3 Se at 2.84 Å and 3 Te at 3.00 Å", "Se": "3 Te at 2.84 Å"}, "lowest_mixture_of_other_formulas": [{"formula": "TeSe", "space_group": "P1", "share_of_atoms": 0.667, "formation_energy_eV_per_atom": -0.015, "structure_is_from": "the Materials Project"}, {"formula": "Te", "share_of_atoms": 0.333}], "energy_above_that_mixture_meV_per_atom": 52}, "notes_on_the_results": {"notes": ["With a gap as narrow as this crystal's, r²SCAN+rVV10 can put the wrong valley lowest, as it does in Ge.", "Through its 3 Se, Te2 shares corners with 6 Te (Te–Se–Te 91°).", "The strongest bonds, judged by their lengths, form layers, and the shortest contact between those is Te–Se at 3.82 Å.", "The crystal lies 61 meV per atom above another structure of this formula, one from our own calculations in space group C2, whose strongest bonds, judged by their lengths, form chains. That structure has a formation energy of −0.019 eV per atom and 31.6 Å³ per atom, and is listed with 3 atoms in its primitive cell. On its own mesh of k-points, that structure's gap is 0.8 eV in r²SCAN+rVV10 (a full calculation, which looks between those k-points, may find it up to 1 eV narrower, or closed).", "No moments survive from a start with parallel spins.", "The band gap is indirect, from a point near k = (0.19, 0.19, 0) to a point near k = (0, 0.18, 0.47). The least direct gap lies at the zone-boundary point k = (0, 0, 1.5). Here k is in the reciprocal axes of the conventional cell."]}, "run_times": {"relaxation_and_ground_state": ["The learned potential PET-MAD, first guess at the structure, which DFT may not use (3 atoms): 17 s on 4 vCPUs (AMD EPYC).", "r²SCAN+rVV10 single point, 2 runs (3 atoms, 108 k-points): 6 s and 8 s (spin-polarised) on 4 vCPUs (AMD EPYC).", "r²SCAN+rVV10 relaxation, 2 runs (3 atoms): 11 s (196 k-points, 7 steps) and 14 s (500 k-points, 6 steps) on 4 vCPUs (AMD EPYC).", "r²SCAN+rVV10 single point with band energies, 3 runs (3 atoms, 256 k-points): from 7 s (bands at 31 k-points) to 13 s (bands at 152 k-points) on 4 vCPUs (AMD EPYC), summing to 28 s.", "r²SCAN+rVV10+SOC single point with band energies (3 atoms, 108 k-points, bands at 10 k-points): 9 s on 4 vCPUs (AMD EPYC).", "r²SCAN+rVV10+SOC single point with band energies (3 atoms, 108 k-points, with a search for the band edges over many further k-points): 4 s on 16 vCPUs (AMD EPYC).", "Together these used 7.3 vCPU-minutes."]}}